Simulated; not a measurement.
{"formula": "ScAlN2", "space_group": "Pmc2_1", "property": "Seebeck coefficient against doping and temperature", "of": {"carriers": "electrons"}, "method": {"name": "Boltzmann equation at a constant relaxation time, on HSE06's bands with spin–orbit coupling, as our own script fitted them to its levels and r²SCAN's", "program": "The DFT code and BoltzTraP2 26.3.1"}, "notes": ["BoltzTraP2 interpolated the bands from 361 k-points that symmetry leaves distinct, and misses further points near the edges by about 1 meV.", "Each mass is that of one parabolic band with as many electrons and the same conductivity or Seebeck coefficient.", "The values without an axis are for grains of all orientations side by side.", "While one sign of carrier conducts, the coefficient depends on how the relaxation time changes with energy, and not on its length. The second set of values has scattering in proportion to the density of states, which in doped crystals missed measurements by more, nearly always falling short, and sometimes had the wrong sign.", "Doping only moves the Fermi level in the static crystal's bands, which is crude at 10²¹ per cm³. Phonon drag and polarons are left out, and whether the crystal can be so doped or so heated isn't calculated.", "The remaining notes are on the crystal's structure and ground state.", "The gap in r²SCAN is typically 20 to 30% too narrow, by our tests."], "caution": "Some of these results are doubtful; see the notes after them.", "values": {"net_doping_per_cm3": [1e+18, 1e+19, 1e+20, 1e+21], "seebeck_coefficient_microvolt_per_K": {"300 K": [-530, -342, -181, -61], "600 K": [-662, -464, -274, -114], "900 K": [-729, -531, -336, -161]}, "seebeck_coefficient_with_scattering_by_density_of_states_microvolt_per_K": {"300 K": [-361, -176, -72, -12], "600 K": [-524, -328, -157, -42], "900 K": [-611, -413, -225, -75]}, "seebeck_coefficient_by_axis_microvolt_per_K": {"a": {"300 K": [-524, -336, -181, -55], "600 K": [-656, -458, -268, -104], "900 K": [-718, -520, -325, -148]}, "b": {"300 K": [-533, -343, -175, -53], "600 K": [-652, -455, -264, -105], "900 K": [-720, -522, -326, -154]}, "c": {"300 K": [-536, -347, -186, -72], "600 K": [-676, -478, -288, -130], "900 K": [-746, -548, -353, -176]}}, "conductivity_over_relaxation_time_1e18_per_ohm_m_s": {"300 K": [0.037, 0.35, 3.2, 25], "600 K": [0.028, 0.28, 2.7, 22], "900 K": [0.023, 0.23, 2.3, 19]}, "conductivity_over_relaxation_time_by_axis_1e18_per_ohm_m_s": {"a": {"300 K": [0.044, 0.43, 3.7, 29], "600 K": [0.033, 0.33, 3.2, 25], "900 K": [0.026, 0.26, 2.5, 21]}, "b": {"300 K": [0.031, 0.3, 2.7, 19], "600 K": [0.023, 0.23, 2.2, 16], "900 K": [0.018, 0.18, 1.7, 14]}, "c": {"300 K": [0.035, 0.34, 3.1, 28], "600 K": [0.029, 0.29, 2.8, 26], "900 K": [0.026, 0.26, 2.5, 23]}}, "fermi_level_above_the_conduction_band_bottom_eV": {"300 K": [-0.08, -0.01, 0.06, 0.2], "600 K": [-0.24, -0.12, 0.0, 0.18], "900 K": [-0.44, -0.26, -0.08, 0.14]}, "conductivity_mass_in_electron_masses": {"300 K": [0.77, 0.8, 0.89, 1.1], "600 K": [0.99, 1.0, 1.0, 1.3], "900 K": [1.2, 1.2, 1.2, 1.4]}, "seebeck_mass_in_electron_masses": {"300 K": [1.3, 1.4, 1.7, 2.1], "600 K": [1.8, 1.9, 1.9, 2.1], "900 K": [2.1, 2.1, 2.1, 2.3]}, "highest_power_factor_over_relaxation_time_1e10_W_per_m_K2_s": {"300 K": 12, "600 K": 30, "900 K": 50}, "doping_at_that_power_factor_per_cm3": {"300 K": 3e+20, "600 K": 6e+20, "900 K": 1e+21}, "seebeck_coefficient_at_that_power_factor_microvolt_per_K": {"300 K": -120, "600 K": -146, "900 K": -161}, "gap_of_these_bands_eV": 4.23}, "structure": {"cell": {"a": 3.323, "b": 5.904, "c": 4.952}, "sites": [["Sc", "2a", 0, 0.1755, 0], ["Al", "2b", 0.5, 0.3403, 0.4814], ["N", "2a", 0, 0.1831, 0.5643], ["N", "2b", 0.5, 0.3594, 0.1015]], "relaxed_in": "r²SCAN", "starting_structure": "an ordered model of a disordered alloy, made by putting other elements into a structure from the Materials Project or the Crystallography Open Database and relaxing it with the learned potential PET-OMat"}, "ground_state": {"method": "r²SCAN", "program": "dft", "energy_above_hull_meV_per_atom": 197, "magnetic_order": "none"}, "notes_on_the_results": {"notes": ["The bands are r²SCAN's, corrected by a fit to HSE06's own levels at 91 k-points. Near the edges the fit misses a point that is left out of it by about 9 meV, on average.", "The bands have a gap of 4.23 eV, against a gap of 3.42 eV in r²SCAN with spin–orbit coupling.", "Within 0.3 eV of their bottom, the conduction bands have minima at Γ (one valley), at the zone-boundary point k = (0.5, 0.5, 0) (one valley, 0.04 eV higher) and at a point near k = (0.31, 0, 0) (2 valleys, 0.14 eV higher). Here k is in the reciprocal axes of the conventional cell. Valleys with a barrier of under 15 meV between them count as one.", "The highest power factor is sought among the dopings of 10¹⁷ to 10²¹ per cm³ that give the coefficient the carriers' own sign, and leave the Fermi level within 0.5 eV of the gap. At 900 K it is still rising at one of those limits.", "The remaining notes are on the crystal's structure and ground state.", "Another structure of this formula, one from the Materials Project in space group Pna2_1, lies 20 meV per atom below the crystal."], "on_the_method": {"known_error": "In our only tests with gaps over 1 eV in r²SCAN, on three oxides and TiCoSb, whose gaps reach 2.2 eV, it fell short of all 14 measured coefficients, typically by a third."}}, "run_times": {"this_property": ["r²SCAN+SOC single point with band energies, 4 runs (8 atoms, 90 k-points): from 9 s (bands at 81 k-points) to 19 s (bands at 168 k-points) on 16 vCPUs (AMD EPYC), summing to 51 s.", "r²SCAN+SOC single point with band energies, 3 runs (8 atoms, 90 k-points): from 12 s (bands at 13 k-points) to 18 s (bands at 23 k-points) on 4 vCPUs (AMD EPYC), summing to 43 s.", "Gaussian-process model of a hybrid's correction to the bands, 4 runs: 2 to 6 s each on 4 vCPUs (AMD EPYC), summing to 15 s.", "HSE06+SOC single point with band energies, 3 runs (8 atoms, 64 k-points, light settings): from 57 s (bands at 20 k-points) to 66 s (bands at 28 k-points) on 16 vCPUs (AMD EPYC), summing to 3.0 min.", "BoltzTraP2, band interpolation and Boltzmann transport (8 atoms, 16 bands, 361 irreducible k-points): 36 s on 4 vCPUs (AMD EPYC).", "BoltzTraP2, band interpolation and search for valleys (8 atoms, 16 bands, 361 irreducible k-points): 28 s on 4 vCPUs (AMD EPYC).", "Together these used 70 vCPU-minutes."]}}